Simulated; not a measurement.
{"formula": "Co(BC4N4)2·2H2O", "space_group": "C2", "property": "effective masses", "method": {"name": "r²SCAN+rVV10 without spin–orbit coupling or phonons, as the bare bands' conductivity masses, averaged over each edge's carriers at 300 K", "program": "The DFT code and BoltzTraP2 26.3.1"}, "notes": ["A carrier's mass is the harmonic mean over directions.", "The distance to the next band is the least at one k-point, among the states within 0.1 eV of the edge.", "A density-of-states mass is that of one band with both spins which would hold as many carriers.", "The moments are held in their order, which a real crystal may have lost at 300 K. Another order, even of nearly the same energy, can halve or double a heavy mass.", "Values are capped at 50 mₑ. A heavier mass is only rough, and the interpolation's noise can make it far too light.", "Coordinates of k are in the reciprocal axes of the conventional cell.", "The remaining notes are on the crystal's structure and ground state.", "Without a U, the gap in r²SCAN+rVV10 of a compound with moments on an open d shell can be several times too narrow.", "r²SCAN+rVV10 can choose the wrong magnetic order, or give one to a crystal that really has none."], "caution": "Some of these results are doubtful; see the notes after them.", "structure": {"cell": {"a": 15.045, "b": 12.2, "c": 9.134, "beta": 127.35}, "sites": [["Co", "4c", 0.2484, 0, 0.3772], ["B", "2a", 0, 0.714, 0], ["B", "2b", 0, 0.7811, 0.5], ["B", "4c", 0.0376, 0.251, 0.7837], ["C", "4c", 0.0423, 0.1592, 0.2323], ["C", "4c", 0.0428, 0.3422, 0.3624], ["C", "4c", 0.052, 0.6406, 0.9266], ["C", "4c", 0.0543, 0.8535, 0.6787], ["C", "4c", 0.093, 0.7034, 0.5256], ["C", "4c", 0.0938, 0.7931, 0.1566], ["C", "4c", 0.1107, 0.3026, 0.9833], ["C", "4c", 0.113, 0.198, 0.7358], ["O", "4c", 0.2384, 0.0157, 0.1404], ["O", "4c", 0.2472, 0.9945, 0.5963], ["N", "4c", 0.0917, 0.5892, 0.8743], ["N", "4c", 0.096, 0.9025, 0.8132], ["N", "4c", 0.1066, 0.0961, 0.2559], ["N", "4c", 0.1082, 0.4039, 0.4695], ["N", "4c", 0.1574, 0.6421, 0.5445], ["N", "4c", 0.1574, 0.8573, 0.26], ["N", "4c", 0.1608, 0.3412, 0.1277], ["N", "4c", 0.1649, 0.1562, 0.6973], ["H", "4c", 0.1897, 0.9705, 0.0302], ["H", "4c", 0.1984, 0.5392, 0.8568], ["H", "4c", 0.2209, 0.0544, 0.6327], ["H", "4c", 0.2212, 0.4365, 0.3102]], "relaxed_in": "r²SCAN+rVV10", "starting_structure": "a calculated one from the Open Quantum Materials Database"}, "values": {"electron_mass_mₑ": "over 50", "electron_masses_by_direction_mₑ": {"at 15° from a": "over 50", "across that direction": "over 50"}, "electron_density_of_states_mass_mₑ": 15, "effective_density_of_conduction_states_at_300_K_per_cm3": 1.4e+21, "conduction_bottom_at": "zone-boundary point k = (0, 1, 0)", "distance_to_the_next_conduction_band_of_its_spin_eV": 0.0, "distance_to_the_conduction_bottom_of_the_other_spin_eV": 1.93, "hole_mass_mₑ": "over 50", "hole_masses_by_direction_mₑ": {"normal to the bc plane": "over 50", "along c": "over 50", "along b": "over 50"}, "hole_density_of_states_mass_mₑ": 16, "effective_density_of_valence_states_at_300_K_per_cm3": 1.6e+21, "valence_top_at": "near k = (0.35, 0, −0.33)", "distance_to_the_next_valence_band_of_its_spin_eV": 0.0, "distance_to_the_valence_top_of_the_other_spin_eV": 0.83}, "ground_state": {"method": "r²SCAN+rVV10", "program": "dft", "energy_above_hull_meV_per_atom": 466, "magnetic_order": "ferromagnetic", "kind_of_order_is_decided_in_this_method": false}, "notes_on_the_results": {"notes": ["The conduction band comes within 0.02 eV of its bottom at a point near k = (0.62, 0, −0.56) too.", "Electrons, whose edge lies at the zone-boundary point k = (0, 1, 0): 120 mₑ at 15° from a and 180 across that direction, with a harmonic mean of 150. Their band comes within 0.02 eV of that edge at a point near k = (0.62, 0, −0.56), where the gap counts as direct. Their density-of-states mass, that of one band with both spins which would hold as many carriers as all their valleys do, is 14.9 mₑ. At the edge's own wavevector, the next band of its spin lies 0.02 eV higher. Among the states within 0.1 eV of the edge, that vertical distance falls to zero. The other spin's edge lies about 1.93 eV higher.", "The valence band comes within 0.02 eV of its top at a point near k = (0.62, 0, −0.56) too.", "Holes, whose edge lies at a point near k = (0.35, 0, −0.33): 160 mₑ normal to the bc plane, 280 along c and 310 along b, with a harmonic mean of 230. Their band comes within 0.02 eV of that edge at a point near k = (0.62, 0, −0.56), where the gap counts as direct. Their density-of-states mass, that of one band with both spins which would hold as many carriers as all their valleys do, is 15.9 mₑ. At the edge's own wavevector, the next band of its spin lies 0.03 eV lower. Among the states within 0.1 eV of the edge, that vertical distance falls to zero. The other spin's edge lies about 0.83 eV lower.", "HSE06 puts the valence top at zone-boundary point k = (0, 1, 0), so the holes' masses may differ from these.", "The gap of these bands, 1.62 eV, is well under HSE06's, 4.55, but HSE06 can overstate the gaps of such compounds, so either may be the nearer.", "The remaining notes are on the crystal's structure and ground state.", "The crystal's relaxation began in space group I-42d with 50 atoms in the primitive cell, and didn't keep that symmetry.", "The magnetic order is undecided, since the lowest states are too close to rank with confidence."], "on_the_method": {"known_error": "We have no test on magnets or on bands as narrow as its electrons' and holes', whose masses depend strongly on the functional, and whose real carriers often hop as small polarons."}}, "run_times": {"this_property": ["r²SCAN+rVV10 single point with band energies, 5 runs (50 atoms, 60 k-points, spin-polarised): from 52 s (bands at 2 k-points) to 7.0 min (bands at 320 k-points) on 16 vCPUs, summing to 18 min.", "BoltzTraP2, band interpolation and Boltzmann transport (50 atoms, 6 bands, 32 irreducible k-points): 3 s on 4 vCPUs (AMD EPYC).", "Together these used 4.8 vCPU-hours."]}}